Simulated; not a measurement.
{"formula": "BaLa2MgO5", "space_group": "Immm", "property": "Seebeck coefficient against doping and temperature", "of": {"carriers": "holes"}, "method": {"name": "Boltzmann equation at a constant relaxation time, on HSE06's bands with spin–orbit coupling, as our own script fitted them to its levels and r²SCAN's", "program": "The DFT code and BoltzTraP2 26.3.1", "known_error": "In our only tests with gaps over 1 eV in r²SCAN, on three oxides and TiCoSb, whose gaps reach 2.2 eV, it fell short of all 14 measured coefficients, typically by a third."}, "notes": ["BoltzTraP2 interpolated the bands from 216 k-points that symmetry leaves distinct, and misses further points near the edges by about 1 meV.", "Each mass is that of one parabolic band with as many holes and the same conductivity or Seebeck coefficient.", "The values without an axis are for grains of all orientations side by side.", "While one sign of carrier conducts, the coefficient depends on how the relaxation time changes with energy, and not on its length. The second set of values has scattering in proportion to the density of states, which in doped crystals missed measurements by more, nearly always falling short, and sometimes had the wrong sign.", "Doping only moves the Fermi level in the static crystal's bands, which is crude at 10²¹ per cm³. Phonon drag and polarons are left out, and whether the crystal can be so doped or so heated isn't calculated.", "The remaining notes are on the crystal's structure and ground state.", "The gap in r²SCAN is typically 20 to 30% too narrow, by our tests."], "caution": "Some of these results are doubtful; see the notes after them.", "values": {"net_doping_per_cm3": [1e+18, 1e+19, 1e+20, 1e+21], "seebeck_coefficient_microvolt_per_K": {"300 K": [702, 504, 311, 144], "600 K": [789, 591, 393, 200], "900 K": [827, 629, 430, 233]}, "seebeck_coefficient_with_scattering_by_density_of_states_microvolt_per_K": {"300 K": [605, 408, 219, 80], "600 K": [724, 526, 330, 149], "900 K": [781, 583, 385, 194]}, "seebeck_coefficient_by_axis_microvolt_per_K": {"a": {"300 K": [695, 497, 303, 132], "600 K": [780, 581, 384, 191], "900 K": [821, 622, 424, 228]}, "b": {"300 K": [730, 532, 339, 167], "600 K": [806, 607, 409, 212], "900 K": [834, 636, 437, 238]}, "c": {"300 K": [684, 486, 294, 128], "600 K": [778, 580, 382, 192], "900 K": [823, 624, 426, 231]}}, "conductivity_over_relaxation_time_1e18_per_ohm_m_s": {"300 K": [0.01, 0.1, 1.0, 8.8], "600 K": [0.0076, 0.076, 0.75, 7.0], "900 K": [0.0059, 0.059, 0.59, 5.5]}, "conductivity_over_relaxation_time_by_axis_1e18_per_ohm_m_s": {"a": {"300 K": [0.0089, 0.089, 0.87, 7.3], "600 K": [0.0061, 0.061, 0.6, 5.5], "900 K": [0.0046, 0.046, 0.46, 4.2]}, "b": {"300 K": [0.01, 0.1, 0.99, 10], "600 K": [0.009, 0.09, 0.9, 8.7], "900 K": [0.0074, 0.074, 0.74, 7.1]}, "c": {"300 K": [0.012, 0.12, 1.1, 9.0], "600 K": [0.0077, 0.077, 0.76, 6.8], "900 K": [0.0058, 0.058, 0.57, 5.3]}}, "fermi_level_below_the_valence_band_top_eV": {"300 K": [-0.14, -0.08, -0.02, 0.06], "600 K": [-0.35, -0.23, -0.11, 0.02], "900 K": [-0.59, -0.41, -0.23, -0.04]}, "conductivity_mass_in_electron_masses": {"300 K": [2.8, 2.8, 2.8, 3.2], "600 K": [3.7, 3.7, 3.7, 4.0], "900 K": [4.8, 4.8, 4.8, 5.1]}, "seebeck_mass_in_electron_masses": {"300 K": [5.0, 5.1, 5.2, 5.8], "600 K": [4.9, 5.0, 4.9, 4.8], "900 K": [4.4, 4.4, 4.4, 4.2]}, "highest_power_factor_over_relaxation_time_1e10_W_per_m_K2_s": {"300 K": 18, "600 K": 28, "900 K": 30}, "doping_at_that_power_factor_per_cm3": {"300 K": 1e+21, "600 K": 1e+21, "900 K": 1e+21}, "seebeck_coefficient_at_that_power_factor_microvolt_per_K": {"300 K": 144, "600 K": 200, "900 K": 233}, "gap_of_these_bands_eV": 4.02}, "structure": {"cell": {"a": 3.89, "b": 6.054, "c": 11.904}, "sites": [["Ba", "2a", 0, 0, 0], ["La", "4j", 0.5, 0, 0.2959], ["Mg", "2c", 0.5, 0.5, 0], ["O", "2d", 0.5, 0, 0.5], ["O", "8l", 0, 0.241, 0.3584]], "relaxed_in": "r²SCAN", "starting_structure": "a calculated one, made by putting other elements into a structure from the Materials Project or the Crystallography Open Database and relaxing it with the learned potential PET-OMat"}, "ground_state": {"method": "r²SCAN", "program": "dft", "energy_above_hull_meV_per_atom": 20, "magnetic_order": "none"}, "notes_on_the_results": {"notes": ["The bands are r²SCAN's, corrected by a fit to HSE06's own levels at 50 k-points. Near the edges the fit misses a point that is left out of it by about 2 meV, on average.", "The bands have a gap of 4.02 eV, against a gap of 3.04 eV in r²SCAN with spin–orbit coupling. HSE06 places f bands only roughly, so these results would be unreliable if the narrow f bands of La lay near a band edge, which this calculation doesn't tell.", "Within 0.3 eV of their top, the valence bands have maxima at a point near k = (0, 0.27, 0) (2 valleys), at a point near k = (0.41, 0, 0.18) (2 valleys, 0.09 eV lower), at the zone-boundary point k = (0, 0, 1) (one valley, 0.24 eV lower) and at a point near k = (0.14, 0, 0.01) (2 valleys, 0.25 eV lower). Here k is in the reciprocal axes of the conventional cell. Valleys with a barrier of under 15 meV between them count as one.", "The highest power factor is sought among the dopings of 10¹⁷ to 10²¹ per cm³ that give the coefficient the carriers' own sign, and leave the Fermi level within 0.5 eV of the gap. At 300, 600 and 900 K it is still rising at one of those limits."]}, "run_times": {"this_property": ["r²SCAN+SOC single point with band energies, 4 runs (9 atoms, 64 k-points): from 5 s (bands at 25 k-points) to 13 s (bands at 140 k-points) on 16 vCPUs (AMD EPYC), summing to 31 s.", "r²SCAN+SOC single point with band energies, 2 runs (9 atoms, 64 k-points): 15 s (bands at 12 k-points) and 16 s (bands at 7 k-points) on 4 vCPUs (Intel Xeon).", "Gaussian-process model of a hybrid's correction to the bands, 3 runs: 1 to 2 s each on 4 vCPUs, summing to 5 s.", "HSE06+SOC single point with band energies, 2 runs (9 atoms, 45 k-points, light settings): 42 s (bands at 17 k-points) and 54 s (bands at 21 k-points) on 16 vCPUs (AMD EPYC).", "BoltzTraP2, band interpolation and Boltzmann transport (9 atoms, 9 bands, 216 irreducible k-points): 6 s on 4 vCPUs (AMD EPYC).", "BoltzTraP2, band interpolation and search for valleys (9 atoms, 9 bands, 216 irreducible k-points): 3 s on 4 vCPUs (AMD EPYC).", "Together these used 37 vCPU-minutes."]}}